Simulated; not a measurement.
{"formula": "Y6Ni2Pd", "space_group": "Immm", "property": "optical response and colour of a metal", "method": {"name": "r²SCAN", "program": "dft", "known_error": "In our tests on 21 metals, its reflectance near 633 nm missed the measured one by 4 percentage points in the median, but by 19 to 28 in copper, TiN and AuAl₂, and in an earlier test by 38 in VN."}, "notes": ["The spectrum is that of independent particles, without local fields or spin–orbit coupling. The free electrons' damping isn't calculated, but taken as 0.1 eV. The transitions between bands are smeared by 0.1 eV, and their lifetimes, which would smooth peaks and dips, are left out.", "A reflectance is a flat surface's at normal incidence, and the colour is that of its mirror reflection in daylight. They and ε are means over polarisations. The film is free-standing and has that mean ε, and the sunlight is AM1.5G. The sphere is far smaller than the wavelength, and a value for a range is a mean over photon energy.", "The lowest plasmon is taken as the first energy at which ε₁ rises through zero with an ε₂ under 2, or under 5 if that zero is sharp. The strongest peak of energy loss can lie far higher. Over 8 eV ε₁ often grazes zero, so the plasmon can be many eV wide, and another zero could have counted. Its energy hasn't been tested against measurement."], "structure": {"cell": {"a": 9.486, "b": 9.579, "c": 9.599}, "sites": [["Y", "8l", 0, 0.3129, 0.2478], ["Y", "8m", 0.1885, 0, 0.1718], ["Y", "8n", 0.2714, 0.3231, 0], ["Ni", "4g", 0, 0.159, 0], ["Ni", "4i", 0, 0, 0.3832], ["Pd", "2b", 0, 0.5, 0.5], ["Pd", "2d", 0.5, 0, 0.5]], "relaxed_in": "r²SCAN", "starting_structure": "a calculated one from the Alexandria database"}, "values": {"unscreened_plasma_energy_of_free_electrons_eV": 1.61, "least_unscreened_plasma_energy_over_polarisations_eV": 1.35, "polarisation_of_plasmon_and_onset": "along a", "lowest_plasmon_eV": 12.31, "interband_onset_eV": null, "reflectance_percent": {"450 nm": 50, "550 nm": 56, "633 nm": 57, "650 nm": 57}, "permittivity_at_633_nm": {"ε1": -3.2, "ε2": 21}, "interband_ε2": {"0.5 eV": 68, "0.75 eV": 43, "1 eV": 32, "1.25 eV": 29, "1.5 eV": 27, "2 eV": 21, "3 eV": 10, "5 eV": 5.6}, "plasmonic_quality_−ε1/ε2_at_633_nm": 0.15, "colour_CIELAB": {"L*": 80, "a*": -1, "b*": 5, "C*": 5}, "sunlight_absorbed_by_an_opaque_piece_percent": 43, "daylight_through_a_10_nm_film_percent": 26, "width_of_hyperbolic_range_eV": 0.0, "absorption_of_a_small_sphere_in_water_um2_per_um3": {"400 to 700 nm": 19, "700 to 1350 nm": 5.3}, "mean_interband_ε2_from_800_to_2500_nm": 37}, "ground_state": {"method": "r²SCAN", "program": "dft", "energy_above_hull_meV_per_atom": 24, "magnetic_order": "none"}, "notes_on_the_results": {"notes": ["The free electrons' plasma energy is 1.61 eV (1.8 along a, 1.3 along b and 1.7 along c). The plasmon is given for light polarised along a, where the crystal conducts best. That polarisation's ε₁ first rises through zero at 0.94 eV, but with an ε₂ of 28 that is too damped to count as a plasmon. The lowest zero that is sharp, or has little loss, is the plasmon at 12.31 eV.", "For light polarised along a, the ε₂ of the transitions between bands is already over 1 at 0.3 eV, the lowest energy that is looked at, so no onset is given. A clear window, in which it stays under 1 just above the plasmon, is looked for only where the plasmon lies under 5 eV.", "At 633 nm, by axis, ε is −1.1 + 18i along a, −1.4 + 19i along b and −7.1 + 27i along c. Depending on the polarisation, it reflects 53% along a, 55% along b and 63% along c, a contrast of 10 points.", "The absorption of a small sphere of it in water has no strong, clear peak between 0.5 and 5 eV, but rises to 88 μm² per μm³ by 5 eV. The sphere's plasmon needs ε₁ near −3.5 and a small ε₂.", "From 0.61 eV to 1.65 eV, ε₁ is negative for one polarisation and positive for another, and that is the widest of several such stretches. But to count as hyperbolic it has to be larger in size than ε₂ in both, and no such range is 0.05 eV wide. Within that stretch it comes nearest at 1.24 eV, where ε is 7.9 + 25i along a, −4.2 + 28i along b and 8.9 + 33i along c."]}, "run_times": {"this_property": ["r²SCAN single point with independent-particle optics (18 atoms, 192 k-points, 332 bands, k·p interpolation between the k-points): 2.2 min on 16 vCPUs (AMD EPYC)."]}}